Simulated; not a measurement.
{"film": "amorphous InGaZnO₄ of low density (5.24 g/cm³)", "defect": "an oxygen vacancy", "method": "Plane-wave PAW DFT in VASP 6.6.1, with the potentials In_d, Ga_d_GW, Zn, O and H, at 450 eV, in a periodic amorphous cell of about 72 metal atoms, made self-consistent at the one k-point (¼, ¼, ¼). Each run begins with a rough one in PBEsol, which in a charged cell gives a BRMIX warning, as it starts from neutral atoms. Every run is a single point at a structure that r²SCAN relaxed in our DFT code, in a cell that a learned potential had quenched. A defect's structure is a minimum from a search about one site. It needn't be the lowest there, nor its charge the stable one. The cell has one defect for about 100 O, and a uniform background cancels any charge. Its O are matched to the perfect film's by the least movement, which also names any vacant site, and a distance from the defect is from the nearest of that site and its H. The O K edge is the absorption of X-rays by one O's 1s electron, in the dipole approximation, as the mean of three polarisations. The cell is made self-consistent, without spin, with a whole 1s electron or half of one taken from that O and from the cell, in the meta-GGA r²SCAN or LAK. With that density held, the empty levels are found at four special k-points. A line's energy is its level, plus the cost in total energy of the whole hole in the same functional, plus one constant for each method, which puts crystalline ZnO's highest peak at 537.6 eV, the median of seven published spectra, which span 1.1 eV. Lines are Gaussians, 1 eV wide at half height, and there are no vibrations or excitations of a second electron. Everything is for 528 to 548 eV. The edge is where the cross-section first reaches 0.25 Mb, the mean energy is weighted by it, and a peak is a maximum that stands out by 3% of the highest. An initial-state shift is the depth of r²SCAN's 1s level with no hole, less the mean in the perfect cell. For that, the levels of the half of the atoms that lie furthest from the defect are aligned with the perfect cell's. The O is the hydroxyl's, or at a vacancy the one within 4 Å whose level the vacancy changes most, up or down. It's compared with the O at the same site of the perfect film. A film's spectrum would be the mean over all its O. The initial-state shifts aren't corrected for the charged defect's periodic images or background. In, Ga and Zn count as bonded to O within 2.65, 2.35 and 2.5 Å, and to H within 2.45, 2.2 and 2.25, and H to O within 1.3.", "film's_making": "The film is modelled by 8 cubic, periodic and stoichiometric cells of 168 atoms, with no surface and no hydrogen of their own. A learned potential cooled each from a melt, at 10 K/ps from 1,900 to 700 K, in a swollen box that it then released, which left it less dense, with wider voids. r²SCAN relaxed the cells to zero pressure, though a cube keeps a shear stress of about 1 GPa, and aged them: it put a vacancy (neutral, and +2) or a proton at each O, or a hydride beside each metal atom, relaxed, undid that and relaxed again, and kept any form that was over 0.04 eV lower with no O–O or metal–metal bond. A wider search can still find lower ones. A sputtered or ALD film isn't made so, and its structure may differ.", "known_errors": "At three sites in r²SCAN with a whole hole, a 3×3×3 mesh in place of the four k-points changed the cross-section by 1% on average, and moved the edge and peaks by at most 0.1 eV, though a faint peak can come or go. No larger cell was tried, and no second code has repeated a spectrum.", "lab_check": "Six measured peaks of crystalline β-Ga₂O₃, In₂O₃ and Mg(OH)₂ were compared with our nearest ones. On the scale that we had fixed beforehand, from the highest peaks of ZnO and MgO, r²SCAN's with a whole hole were 1.0 eV off on average, or 30% of the peaks' spacing, which misses our bar of 15%. That matched different peaks of MgO, so after seeing the spectra we set the scale here on ZnO alone. On it the miss is 0.5 eV (15%) with a whole hole in either functional, which is no fresh test. Half a hole does as well on the oxides, but gives no separate first peak in the hydroxide. The heights weren't checked, and we found no measured spectrum of a film like these or of a defect.", "series": "O K edges: oxygen vacancies in amorphous InGaZnO₄ of low density (5.24 g/cm³)", "cell": {"name": "cell 4, site 95", "atoms_with_no_defect": "In24 Ga24 Zn24 O96", "side_Å": 13.5, "film's_density_g/cm³": 5.24}, "charge": "+2", "metals_about_the_vacant_site_in_the_perfect_film": "InGaZn", "atoms_within_4_Å_of_the_defect_or_described_below,_by_their_numbers_in_this_cell,_xyz_in_Å": "the vacant site: 0.00 0.00 0.00; In 8: 2.02 -0.90 0.74; Zn 67: -2.29 -0.35 -0.65; O 87: -1.36 0.68 -1.89; O 163: 2.02 1.25 0.65; O 112: 0.83 -1.16 2.33; Ga 29: 0.69 2.42 1.18; In 23: 0.01 2.27 -2.04; O 91: -0.17 1.66 2.58; O 108: -0.26 3.13 -0.16; Ga 45: -0.18 -0.06 3.36; O 125: -2.40 -2.33 -0.70; O 104: -3.42 -0.22 0.94; O 117: 1.70 1.35 -2.83; O 161: 3.35 -1.13 -0.78; O 77: 2.09 -3.09 0.77", "O": "atom 163", "is": "the most changed O within 4 Å", "neighbours_(and_how_many_O_each_metal_has)": "Ga at 1.85 Å (4 O), Zn at 1.94 Å (4 O), In at 2.15 Å (4 O)", "from_the_defect_Å": 2.47, "in_the_perfect_film": "Ga at 1.84 Å (4 O), Zn at 1.89 Å (4 O), In at 2.20 Å (5 O)", "moved_from_there_Å": 0.23, "initial-state_shift_in_r²SCAN_eV": 0.93, "of_which_the_change_from_the_perfect_film_eV": 1.24, "absorption_in_the_perfect_film": {"cross-section_in_Mb_at_every_0.5_eV_from_528_eV": {"r²SCAN, whole hole": "0.00 0.00 0.00 0.00 0.00 0.02 0.09 0.21 0.34 0.54 0.72 0.80 0.85 0.82 0.83 0.82 0.78 0.86 0.99 0.95 0.79 0.60 0.47 0.47 0.50 0.52 0.54 0.48 0.40 0.37 0.36 0.35 0.33 0.34 0.33 0.31 0.31 0.31 0.31 0.34 0.36", "r²SCAN, half a hole": "0.00 0.00 0.00 0.00 0.02 0.06 0.14 0.20 0.31 0.45 0.56 0.68 0.80 0.88 0.90 0.83 0.84 1.00 1.13 1.15 1.06 0.82 0.69 0.68 0.67 0.72 0.73 0.61 0.51 0.47 0.45 0.42 0.41 0.40 0.38 0.36 0.35 0.35 0.37 0.39 0.39", "LAK, whole hole": "0.00 0.00 0.00 0.00 0.01 0.03 0.12 0.24 0.39 0.58 0.70 0.78 0.83 0.82 0.84 0.78 0.73 0.82 0.93 0.90 0.77 0.57 0.45 0.45 0.48 0.51 0.52 0.46 0.38 0.36 0.36 0.34 0.33 0.32 0.30 0.29 0.29 0.30 0.32 0.35 0.36"}, "peaks_in_eV_(and_Mb)": {"r²SCAN, whole hole": "534.0 (0.85), 537.1 (1.00), 541.0 (0.54)", "r²SCAN, half a hole": "534.8 (0.91), 537.5 (1.15), 540.7 (0.75)", "LAK, whole hole": "534.9 (0.84), 537.1 (0.94), 540.9 (0.52)"}, "edge_eV": {"r²SCAN, whole hole": 531.68, "r²SCAN, half a hole": 531.78, "LAK, whole hole": 531.54}, "mean_energy_eV": {"r²SCAN, whole hole": 538.35, "r²SCAN, half a hole": 538.7, "LAK, whole hole": 538.28}}, "absorption_with_the_defect": {"cross-section_in_Mb_at_every_0.5_eV_from_528_eV": {"r²SCAN, whole hole": "0.00 0.00 0.00 0.00 0.00 0.01 0.05 0.19 0.48 0.72 0.97 0.97 0.77 0.76 0.72 0.68 0.75 0.78 0.85 0.88 0.83 0.72 0.62 0.57 0.48 0.39 0.34 0.34 0.35 0.35 0.38 0.42 0.43 0.44 0.42 0.38 0.33 0.29 0.28 0.28 0.29", "r²SCAN, half a hole": "0.00 0.00 0.00 0.00 0.00 0.02 0.10 0.27 0.44 0.61 0.87 0.88 0.77 0.78 0.75 0.81 0.83 0.87 1.01 1.12 1.09 0.95 0.85 0.79 0.67 0.53 0.48 0.48 0.45 0.43 0.47 0.49 0.50 0.51 0.50 0.44 0.36 0.33 0.31 0.31 0.33", "LAK, whole hole": "0.00 0.00 0.00 0.00 0.00 0.02 0.08 0.28 0.63 0.85 0.87 0.74 0.72 0.76 0.69 0.70 0.77 0.79 0.81 0.80 0.76 0.68 0.62 0.55 0.44 0.36 0.34 0.35 0.36 0.37 0.39 0.42 0.43 0.41 0.37 0.34 0.30 0.28 0.28 0.28 0.29"}, "peaks_in_eV_(and_Mb)": {"r²SCAN, whole hole": "533.2 (1.03), 537.4 (0.88), 544.4 (0.44)", "r²SCAN, half a hole": "533.2 (0.92), 537.7 (1.13), 544.7 (0.51)", "LAK, whole hole": "532.8 (0.89), 534.4 (0.76), 537.0 (0.81), 544.0 (0.43)"}, "edge_eV": {"r²SCAN, whole hole": 531.61, "r²SCAN, half a hole": 531.44, "LAK, whole hole": 531.45}, "mean_energy_eV": {"r²SCAN, whole hole": 538.26, "r²SCAN, half a hole": 538.56, "LAK, whole hole": 538.18}}, "change_from_the_perfect_film_eV": {"edge": {"r²SCAN, whole hole": -0.06, "r²SCAN, half a hole": -0.34, "LAK, whole hole": -0.09}, "mean energy": {"r²SCAN, whole hole": -0.09, "r²SCAN, half a hole": -0.14, "LAK, whole hole": -0.1}}, "run_times": ["r²SCAN ground state, with core levels and field gradients, in VASP, 2 runs (167 to 168 atoms): 655 to 740 s each on 16 vCPUs (AMD EPYC, Intel Xeon).", "r²SCAN single point with a core hole, and its absorption at that density, in VASP, 2 runs (167 to 168 atoms): 2,246 to 2,620 s each on 16 vCPUs (AMD EPYC, Intel Xeon).", "r²SCAN single point with half a core hole, and its absorption at that density, in VASP, 2 runs (167 to 168 atoms): 2,573 to 2,691 s each on 16 vCPUs (AMD EPYC, Intel Xeon).", "LAK single point with a core hole, and its absorption at that density, in VASP, 2 runs (167 to 168 atoms): 3,062 to 5,466 s each on 16 vCPUs (AMD EPYC, Intel Xeon).", "LAK ground state, with core levels and field gradients, in VASP, 2 runs (167 to 168 atoms): 850 to 1,007 s each on 16 vCPUs (AMD EPYC)."]}